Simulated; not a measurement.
{"fragment": "SiH3SiH2", "formula": "Si2H5", "covered_by": "Si*, 16 in the cell, or 13.7 a nm²", "face": "CoSi(100)", "about": "Part of a network of reactions for the thermal atomic layer deposition of CoSi on itself. The slab was cut from the crystal at rev-vdW-DF2's lattice (a = 4.419 Å), and is 7.5 Å thick, with its lowest 50% of atoms held and Co and Si outermost. In rev-vdW-DF2 it had the lowest surface energy, by only 1 to 3%, of 29 endings of 6 low-index faces that aren't polar, each in its smallest cell, at chemical potentials midway between those of the film's equilibria with its two neighbouring solids. In rev-vdW-DF2's tests of this slab with Cl, CO and an adatom, a finer k-mesh than the energies' moved an energy of adsorption by up to 0.008 eV (0.5%), a wider cell (where the site was the same) by 0.005 eV (0.3%), and more held layers by 0.01 eV (0.7%), where the percentages are of those energies' mean size. The clean slab has no moment in rev-vdW-DF2, but r²SCAN+rVV10 has a magnetic state that is 20 meV an atom lower, which isn't used.", "method": "Plane-wave PAW DFT in our DFT code. rev-vdW-DF2 made the structures and vibrations, from starts that learned potentials proposed, and r²SCAN+rVV10, optB88-vdW and RPBE are single points on those structures. optB88-vdW is close kin to rev-vdW-DF2, so their agreement shows little. RPBE has no dispersion, so it binds large fragments too weakly, to the slab and to each other. A star marks what is adsorbed. Energies are electronic, with no zero-point energy unless they say so. PET-MAD ran with D3 dispersion. The slab is Co48Si48, with its lowest 48 atoms held, in a cell of 1.17 nm² by 27.5 Å, with a dipole correction. Its k-mesh is 2×2 shifted for structures and 3×3 for energies, which are extrapolated from a Gaussian smearing of 0.2 eV. Each energy had a search for lower electronic states. rev-vdW-DF2's also tested for a magnet, and the other methods have spin only where it found one. In a bond or a structure the slab's atoms are marked (s) and the layer's (l), and z is from the slab's highest atom under the layer alone. Atoms count as bonded within 1.22 times the sum of their covalent radii plus 0.1 Å, and hollows of different stacking aren't told apart. Wavenumbers are with the slab held still, so by the reduced mass the stretch of a bond to one of its atoms is too low, by up to about half where that atom is much the lighter. The layer is held still too, so the stretch of a heavy atom's bond to one of its light atoms can be several times too low. The layer serves as the surface. Its atoms stay near their places in the lowest arrangement found in which all touch the slab, and none of the slab's moves by over about 1.8 Å. Each energy is taken against that layer alone. Whatever the equation names is added to the whole layer. Whether such a layer would form, or last at a process's temperature, isn't tested here.", "the_layer_alone_in_rev-vdW-DF2": {"copies_by_their_bonds": {"Si to 1 Co and 1 Si": 6, "Si to 2 Co and 1 Si": 3, "Si to 1 Co": 2, "Si to 2 Co and 2 Si": 2, "Si to 1 Si": 2, "Si to 2 Co and 3 Si": 1}, "contacts_of_bonding_length_between_copies": {"Si–Si": 22}}, "known_errors": ["Against 9 binding energies of H, O and small molecules on Ru, Rh and Ir, derived from measurements, the mean absolute error was 0.33 eV (29% of the mean size) in rev-vdW-DF2, 0.49 (43%) in r²SCAN+rVV10, 0.33 (29%) in optB88-vdW and 0.29 (25%) in RPBE. In rev-vdW-DF2, all of them were too strong. RPBE's error is mostly that of NH₃ and two alkanes, which it binds too weakly or not at all. In rev-vdW-DF2, 7 differences between them of over 0.2 eV (0.61 on average) were 25% off, and 100% had the right sign. So rev-vdW-DF2 missed our pass mark (0.2 eV and 25%, with differences under 50% off and 85% right in sign). Trends between faces are barely tested. No measured case had a halogen, a precursor or a large ligand, or was on Mo or a compound.", "That check is of clean faces. Among spectators only two values were checked, water's binding among O on Ru and CO's barrier to burning among O on Rh (with 0.44 of a layer, against the measured 0.5), and the mean absolute error was 0.18 eV (20% of the mean size) in rev-vdW-DF2, 0.33 (37%) in r²SCAN+rVV10, 0.18 (21%) in optB88-vdW and 0.27 (30%) in RPBE. These are too few for a pass.", "A lower arrangement may exist. A fragment that is no step's reactant has seldom had such a start.", "Of 161 random states and tops on covered faces, a search twice as long from another seed found one lower by over 0.1 eV for 29 (18%), by 1.12 eV at most, and only a higher one for 25. It found one for 1 of the 2 that had none.", "In 14 random cases with no spin in the narrower cells, VASP's r²SCAN+rVV10 gave the saddles' heights over their two ends within 0.008 eV of this program's on average (1.0% of their mean size), and 0.04 eV at worst."], "search": "The learned potential PET-MAD relaxed 40 starts, and then 16 changes to the lowest. Another learned potential relaxed the lowest again, with more starts. DFT relaxed 5 of the proposed structures.", "reaction": "2 SiH4(g) → SiH3SiH2* + 1.5 H2(g)", "its_energy_eV": {"covered": {"rev-vdW-DF2": -0.87, "r²SCAN+rVV10": -0.86, "optB88-vdW": -0.92, "RPBE": -0.46, "range": "0.46 eV, 59% of their mean size (0.06 eV without RPBE)", "signs": "agree"}, "clean": {"rev-vdW-DF2": -2.43, "r²SCAN+rVV10": -2.8, "optB88-vdW": -2.12, "RPBE": -1.5}}, "rise_from_the_clean_face_eV": {"rev-vdW-DF2": 1.57, "r²SCAN+rVV10": 1.94, "optB88-vdW": 1.2, "RPBE": 1.05, "range": "0.89 eV, 62% of their mean size (0.74 eV without RPBE)", "signs": "agree"}, "in_rev-vdW-DF2": {"bonded": "Si to 1 Si", "bonded_on_the_clean_face": "Si to 2 Co and 3 Si; H to 1 Co (×2); Si to 1 Co and 1 Si", "bonds_to_the_slab_Å": {"Si1–Si(l)": [2.35]}, "own_bonds_Å": {"Si1–H2": 1.5, "Si1–H3": 1.5, "Si1–Si4": 2.35, "Si4–H5": 1.49, "Si4–H6": 1.5, "Si4–H7": 1.5}, "bader_charge_e": 0.06, "bader_charges_e": {"Si1": 1.31, "H2": -0.64, "H3": -0.64, "Si4": 1.97, "H5": -0.65, "H6": -0.65, "H7": -0.65}, "work_function_eV": {"the_layer_alone": 4.54, "with_it": 4.52}, "wavenumbers_cm-1": "39 49 68 97 126 275 333 413 478 485 644 653 835 886 910 913 2120 2132 2137 2150 2152", "structure_Å": "Si1 0.00 0.00 5.07; H2 1.22 0.44 5.83; H3 -0.39 -1.37 5.54; Si4 -1.76 1.53 5.39; H5 -1.36 2.86 4.86; H6 -2.10 1.66 6.84; H7 -2.97 1.06 4.65; Si(l) 0.44 0.02 2.77"}, "run_times": ["a search for a fragment's layers with the learned potential PET-MAD (120 atoms): 4,148 s on 16 vCPUs (AMD EPYC).", "anneals by molecular dynamics, and relaxations with a learned potential, and not DFT (112 atoms): 157 s on one shared H100.", "relaxations with a learned potential, and not DFT, 2 runs (112 to 119 atoms): 2 to 10 s each on one shared H100.", "rev-vdW-DF2 relaxation of a slab in our DFT code, 10 runs (112 to 119 atoms): 84 to 783 s each on 16 vCPUs (AMD EPYC, Intel Xeon).", "rev-vdW-DF2 single point on a slab in our DFT code, with a search for lower electronic states, 4 runs (112 to 119 atoms): 28 to 774 s each on 16 vCPUs (AMD EPYC, Intel Xeon).", "a search for a fragment's poses with the learned potential PET-MAD (119 atoms): 412 s on 16 vCPUs (Intel Xeon).", "r²SCAN+rVV10 single point on a slab in our DFT code, with a search for lower electronic states, 2 runs (112 to 119 atoms): 197 to 271 s each on 16 vCPUs (AMD EPYC, Intel Xeon).", "optB88-vdW single point on a slab in our DFT code, with a search for lower electronic states, 2 runs (112 to 119 atoms): 52 to 59 s each on 16 vCPUs (AMD EPYC).", "RPBE single point on a slab in our DFT code, with a search for lower electronic states, 2 runs (112 to 119 atoms): 40 to 97 s each on 16 vCPUs (AMD EPYC).", "rev-vdW-DF2 force constants of an adsorbate by finite differences in our DFT code, 2 runs (119 atoms): 278 to 509 s each on 16 vCPUs (AMD EPYC)."]}